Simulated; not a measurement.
{"formula": "ZrS2", "space_group": "P-3m1", "property": "the electronic and static permittivities, Born charges and optical vibrations at Γ", "method": {"name": "the dielectric response, starting from the crystal as relaxed in HSE06", "program": "our DFT code", "run_in": "HSE06", "as_run": ["Our DFT code calculated the response to a field and the vibrations at Γ by perturbation theory in HSE06, for the relaxed crystal."], "by_quantity": ["birefringence: HSE06, of the electrons alone, at long wavelengths; in size", "refractive index: HSE06, of the electrons alone, at long wavelengths"], "in_general": "Perturbation theory gives the electronic permittivity and, except in most magnets, the Born charges. Where it can't take the ground state's functional, another stands in. Harmonic vibrations give the ions' part. Against measurements, r²SCAN's electronic permittivity was typically 5% off (HSE06's 2%), at worst 31% high or 66% low, and the top frequency 3%. Across 120 crystals, r²SCAN's static permittivity was typically 4% off below 20, and 21% above. Our DFT code gives the electrons' response and force constants. A repeat uses VASP. Our own scripts take slopes where runs give only forces or Berry phases, impose symmetry and sum rules, find the modes, and apply Gonze and Lee's formulas."}, "notes": ["Our DFT code calculated the response to a field and the vibrations at Γ by perturbation theory in HSE06, for the relaxed crystal."], "values": {"electronic_permittivity": 6.23, "static_permittivity": 25.6, "refractive_index": 2.495, "birefringence": 0.931, "lowest_optical_vibration_at_Γ_in_cm⁻¹": 160, "highest_vibration_at_Γ_without_the_longitudinal_shift_in_cm⁻¹": 341, "highest_vibration_at_Γ_with_the_longitudinal_shift_in_cm⁻¹": 357}, "structure": {"cell": {"a": 3.677, "c": 6.598}, "sites": [["Zr", "1a", 0, 0, 0], ["S", "2d", "1/3", "2/3", 0.2173]], "relaxed_in": "HSE06", "starting_structure": "a calculated one from the Materials Project"}, "notes_on_the_results": {"notes": ["Electronic permittivity ε∞, with the ions held: 7.66 in the plane of a and b and 3.37 along c, with a mean of 6.23. Well below the gap and above the vibrations, the mean gives a refractive index of 2.495, and the birefringence is 0.931, with the lower index for a field along c.", "Born charges in e, as means over directions: Zr +4.92 (principal values +1.51, +6.62 and +6.62), S −2.46 (principal values −3.31, −3.31 and −0.76).", "Static permittivity, with the ions free and the cell held: 36.6 in the plane of a and b and 3.70 along c, with a mean of 25.6. Of the 19.4 that the ions add to the mean, 19.3 comes from the vibration at 160 cm⁻¹ (kinetic energy 59% S and 41% Zr). The polar vibrations' mean frequency, weighted by what each adds and taken over inverse squares, is 160 cm⁻¹.", "Optical vibrations at Γ, without the longitudinal shift, in cm⁻¹: 160* (×2), 253 (×2), 317, 341*. Those marked * are infrared-active. The lowest one's kinetic energy is 59% S and 41% Zr, and the highest one's 59% S and 41% Zr. With the field that a long polar wave brings, the highest frequency in any direction is 357 cm⁻¹."]}, "run_times": {"this_calculation": ["Our DFT code, HSE06 DFPT Γ-point phonons with their ground state (3 atoms, 243 k-points): 83 s on 16 vCPUs (AMD EPYC).", "Our DFT code, HSE06 single point (3 atoms, 75 k-points): 7 s on 16 vCPUs (AMD EPYC).", "Our DFT code, HSE06 DFPT permittivity and Born charges with their ground state (3 atoms, 75 k-points, 864-point k-mesh for the field's response in a reduced basis, 1,568-point k-mesh for the sum of the electric susceptibility, 32-point k-mesh for the exact exchange in that response): 1.8 min on 16 vCPUs (AMD EPYC).", "Together these used 52 vCPU-minutes."]}}